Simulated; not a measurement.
{"formula": "CaSc2S4", "space_group": "Pnma", "property": "point defect", "of": {"defect": "Mg on Sc's site", "site": ["Sc", "4c", 0.0574, 0.25, 0.3879]}, "method": {"name": "HSE06 supercell at one k-point, with the atoms held where r²SCAN left them after a search in PBEsol, and corrected for its size", "program": "VASP 6.6.1, with our DFT code for the band gap and the permittivities, and pydefect 0.10.1 for the correction"}, "notes": ["This Mg has no valence electron left to give once the defect's charge is −1, so at +1 the further holes are on the host's atoms. Only the nearest neighbours are listed, so longer bonds may be left out.", "The remaining notes are on the crystal's structure and ground state.", "The gap in r²SCAN is typically 20 to 30% too narrow, by our tests."], "structure": {"cell": {"a": 11.541, "b": 3.735, "c": 13.491}, "sites": [["Ca", "4c", 0.2399, 0.25, 0.1668], ["Sc", "4c", 0.0574, 0.25, 0.3879], ["Sc", "4c", 0.0857, 0.25, 0.9033], ["S", "4c", 0.0916, 0.25, 0.5748], ["S", "4c", 0.298, 0.25, 0.831], ["S", "4c", 0.3747, 0.25, 0.533], ["S", "4c", 0.4668, 0.25, 0.285]], "relaxed_in": "r²SCAN", "starting_structure": "a measured one from the Crystallography Open Database"}, "values": {"host_band_gap_eV": 2.27, "stable_charges": [1, -1], "transition_levels": [{"charges": "+1/-1", "above_valence_band_eV": 0.24, "below_conduction_band_eV": 2.03}]}, "ground_state": {"method": "r²SCAN", "program": "our DFT code", "energy_above_hull_meV_per_atom": 0, "magnetic_order": "none"}, "notes_on_the_results": {"notes": ["Charges from +1 to −1 were calculated, in a supercell of 84 atoms whose images lie 11.2 Å apart. There, at one mean-value k-point, away from Γ, VASP relaxed ten defect structures with PBEsol, and then, with r²SCAN, the best at each charge that the defect held. A relaxation stops, often at its first step in the second functional, once it is predicted to gain under 4 meV more in the first or 8 meV in the second, and that gain is counted. One that runs out of steps may have up to 50 meV left. The size correction (after Kumagai and Oba) uses a static permittivity of 17.9 to 20.0 by axis. Of two sites it is on the one that is lowest at a charge of −1, by 0.11 eV in PBEsol. Its other charges were started only there, and on another site its levels may differ.", "VASP then ran HSE06 on three of the defect's structures and on the perfect cell, with the atoms held. Those are the states that were stable in r²SCAN or might become so, and the hybrid hasn't tested any other charge. The valence-band top is the perfect cell's highest level, moved by r²SCAN's step from its k-point to the true top, and the gap of 2.3 eV is HSE06's by our DFT code.", "As the Fermi level rises through the gap, the defect's charge goes from +1 to −1. (+1/−1) lies 0.24 eV above the valence-band top and 2.03 eV below the conduction-band bottom. It takes more than one electron at once (negative U), and there the charge 0 lies 0.21 eV higher by a hydrogen-like estimate.", "Counting from the valence-band top, the study from r²SCAN's energies, in the same gap, has (+1/−1) at 0.13 eV.", "At a charge of −1, it has 6 S at 2.55 to 2.65 Å, where Sc had 6 S at 2.55 to 2.62 Å. At a charge of +1, it has 6 S at 2.39 to 2.67 Å, where Sc had 6 S at 2.55 to 2.62 Å, and lies 0.5 Å off the site, and two S have formed a bond of 2.14 Å."], "on_the_method": {"known_error": "Only two deep acceptors' levels were checked, which were 0.06 and 0.13 eV deeper than measured."}}, "run_times": {"this_property": ["Our DFT code, r²SCAN single point (28 atoms, 20 k-points): 19 s on 4 vCPUs (Intel Xeon 6975P-C).", "Our DFT code, HSE06 single point with band energies (28 atoms, 24 k-points, bands at 2 k-points): 3.5 min on 32 vCPUs (AMD EPYC).", "Our DFT code, r²SCAN single point with band energies (28 atoms, 48 k-points, bands at 4 k-points): 11 s on 16 vCPUs (AMD EPYC).", "Our DFT code, r²SCAN DFPT Γ-point phonons, permittivity and Born charges with their ground state (28 atoms, 24 k-points, further k-points of its own for the field's response): 3.0 min on 16 vCPUs (AMD EPYC).", "pydefect, finite-size charge corrections, 19 runs: 2 to 3 s each on 4 vCPUs, summing to 42 s.", "Its runs, timed or not, include those on the perfect crystal, and the semilocal search for the defect's structures."]}}